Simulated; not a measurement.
{"formula": "C6H12MnN8O4", "space_group": "P-1", "property": "infrared spectrum", "method": {"name": "r²SCAN+rVV10, from the harmonic vibrations at Γ and the Born charges, with those charges from Berry phases, and with the electronic permittivity in HSE06", "program": "dft", "known_error": "In our tests of r²SCAN on 200 measured infrared and Raman lines of 41 crystals, half of the frequencies were within 1.6% and nine in ten within 7%, soft ones worst, but no intensity was compared with a measurement; none of those tests was on a magnet."}, "notes": ["In our tests HSE06's electronic permittivity was 5% below the measured one in MnO, and 7 to 25% below PBEsol+U's in four oxides.", "By symmetry, the optical modes are 45Ag, seen in Raman spectra alone; and 45Au, seen in infrared spectra alone.", "Only a few kinds of bond are examined in naming a mode's motion, so it may also stretch others.", "The lines are at their harmonic, transverse frequencies. Stability away from Γ wasn't calculated. Intensities are areas, averaged over directions and for a mole of the formula as it's written. A relative one has the largest as 100, and is null where symmetry forbids the line. Only the main shares of the kinetic energy are given.", "Harmonic stretches of bonds to H lie several per cent above the real ones.", "The remaining notes are on the crystal's structure and ground state.", "r²SCAN makes azides too stable beside N₂. So an azide can seem stable though the real one would release energy by giving off N₂.", "Without a U, the gap in r²SCAN+rVV10 of a compound with moments on an open d shell can be several times too narrow.", "r²SCAN+rVV10 can choose the wrong magnetic order, or give one to a crystal that really has none."], "caution": "Some of these results are doubtful; see the notes after them.", "values": {"infrared_active_lines": 45, "strongest_line_cm-1": 2149, "its_intensity_km_per_mol": 5160, "total_intensity_km_per_mol": 19358, "highest_polar_longitudinal_frequency_cm-1": 3328, "lines": [{"frequency_cm-1": 78, "symmetry": "Ag", "relative_intensity": null, "raman_active": true, "kinetic_energy": "N 58%, O 33%"}, {"frequency_cm-1": 80, "symmetry": "Au", "relative_intensity": 0, "raman_active": false, "kinetic_energy": "N 36%, C 27%, O 23%"}, {"frequency_cm-1": 85, "symmetry": "Au", "relative_intensity": 0, "raman_active": false, "kinetic_energy": "N 33%, C 24%, Mn 22%"}, {"frequency_cm-1": 90, "symmetry": "Ag", "relative_intensity": null, "raman_active": true, "kinetic_energy": "N 56%, C 23%, O 15%"}, {"frequency_cm-1": 103, "symmetry": "Au", "relative_intensity": 0, "raman_active": false, "kinetic_energy": "N 75%"}, {"frequency_cm-1": 107, "symmetry": "Ag", "relative_intensity": null, "raman_active": true, "kinetic_energy": "C 39%, N 33%, O 17%", "motion": "turns C₆H₈O₂N₂ groups"}, {"frequency_cm-1": 118, "symmetry": "Ag", "relative_intensity": null, "raman_active": true, "kinetic_energy": "N 57%, C 29%"}, {"frequency_cm-1": 133, "symmetry": "Au", "relative_intensity": 1, "raman_active": false, "kinetic_energy": "N 61%, Mn 23%"}, {"frequency_cm-1": 135, "symmetry": "Ag", "relative_intensity": null, "raman_active": true, "kinetic_energy": "N 47%, O 33%"}, {"frequency_cm-1": 146, "symmetry": "Ag", "relative_intensity": null, "raman_active": true, "kinetic_energy": "N 48%, O 44%"}, {"frequency_cm-1": 150, "symmetry": "Au", "relative_intensity": 0, "raman_active": false, "kinetic_energy": "N 47%, O 34%"}, {"frequency_cm-1": 160, "symmetry": "Au", "relative_intensity": 1, "raman_active": false, "kinetic_energy": "O 41%, C 31%"}, {"frequency_cm-1": 164, "symmetry": "Ag", "relative_intensity": null, "raman_active": true, "kinetic_energy": "N 66%, O 23%", "motion": "turns N₃ groups"}, {"frequency_cm-1": 174, "symmetry": "Au", "relative_intensity": 2, "raman_active": false, "kinetic_energy": "Mn 38%, N 25%, C 15%"}, {"frequency_cm-1": 198, "symmetry": "Ag", "relative_intensity": null, "raman_active": true, "kinetic_energy": "O 40%, N 22%, C 22%", "motion": "turns C₆H₈O₂N₂ groups"}, {"frequency_cm-1": 204, "symmetry": "Au", "relative_intensity": 2, "raman_active": false, "kinetic_energy": "N 42%, Mn 35%"}, {"frequency_cm-1": 207, "symmetry": "Ag", "relative_intensity": null, "raman_active": true, "kinetic_energy": "N 61%, O 26%"}, {"frequency_cm-1": 217, "symmetry": "Au", "relative_intensity": 1, "raman_active": false, "kinetic_energy": "C 29%, N 29%, Mn 22%"}, {"frequency_cm-1": 233, "symmetry": "Ag", "relative_intensity": null, "raman_active": true, "kinetic_energy": "H 80%", "motion": "bends C₆H₈O₂N₂ groups"}, {"frequency_cm-1": 233, "symmetry": "Au", "relative_intensity": 0, "raman_active": false, "kinetic_energy": "H 83%", "motion": "bends C₆H₈O₂N₂ groups"}, {"frequency_cm-1": 262, "symmetry": "Au", "relative_intensity": 0, "raman_active": false, "kinetic_energy": "O 53%, Mn 22%, N 17%", "motion": "shifts H₂O groups"}, {"frequency_cm-1": 291, "symmetry": "Ag", "relative_intensity": null, "raman_active": true, "kinetic_energy": "O 46%, N 45%"}, {"frequency_cm-1": 311, "symmetry": "Ag", "relative_intensity": null, "raman_active": true, "kinetic_energy": "C 55%, O 21%, H 20%", "motion": "bends C₆H₈O₂N₂ groups"}, {"frequency_cm-1": 313, "symmetry": "Au", "relative_intensity": 1, "raman_active": false, "kinetic_energy": "C 36%, O 28%, H 23%", "motion": "bends C₆H₈O₂N₂ groups"}, {"frequency_cm-1": 321, "symmetry": "Au", "relative_intensity": 4, "raman_active": false, "kinetic_energy": "N 58%, Mn 19%, O 18%", "motion": "stretches Mn–N"}, {"frequency_cm-1": 329, "symmetry": "Au", "relative_intensity": 3, "raman_active": false, "kinetic_energy": "O 43%, C 27%", "motion": "bends C₆H₈O₂N₂ groups"}, {"frequency_cm-1": 335, "symmetry": "Ag", "relative_intensity": null, "raman_active": true, "kinetic_energy": "O 38%, C 36%, H 23%", "motion": "bends C₆H₈O₂N₂ groups"}, {"frequency_cm-1": 378, "symmetry": "Ag", "relative_intensity": null, "raman_active": true, "kinetic_energy": "O 67%, N 25%", "motion": "shifts H₂O groups"}, {"frequency_cm-1": 406, "symmetry": "Au", "relative_intensity": 2, "raman_active": false, "kinetic_energy": "O 72%, C 16%", "motion": "bends C₆H₈O₂N₂ groups"}, {"frequency_cm-1": 412, "symmetry": "Au", "relative_intensity": 0, "raman_active": false, "kinetic_energy": "O 62%, Mn 16%", "motion": "stretches Mn–O"}, {"frequency_cm-1": 430, "symmetry": "Ag", "relative_intensity": null, "raman_active": true, "kinetic_energy": "C 37%, O 29%, N 26%", "motion": "bends C₆H₈O₂N₂ groups"}, {"frequency_cm-1": 468, "symmetry": "Ag", "relative_intensity": null, "raman_active": true, "kinetic_energy": "C 53%, O 20%, N 17%", "motion": "bends C₆H₈O₂N₂ groups"}, {"frequency_cm-1": 476, "symmetry": "Au", "relative_intensity": 0, "raman_active": false, "kinetic_energy": "C 56%, H 27%", "motion": "bends C₆H₈O₂N₂ groups"}, {"frequency_cm-1": 538, "symmetry": "Ag", "relative_intensity": null, "raman_active": true, "kinetic_energy": "O 39%, C 34%, N 22%", "motion": "bends C₆H₈O₂N₂ groups"}, {"frequency_cm-1": 623, "symmetry": "Au", "relative_intensity": 0, "raman_active": false, "kinetic_energy": "N 51%, C 28%", "motion": "bends C₆H₈O₂N₂ groups"}, {"frequency_cm-1": 625, "symmetry": "Ag", "relative_intensity": null, "raman_active": true, "kinetic_energy": "N 75%", "motion": "bends N₃ groups"}, {"frequency_cm-1": 628, "symmetry": "Au", "relative_intensity": 0, "raman_active": false, "kinetic_energy": "N 89%", "motion": "bends N₃ groups"}, {"frequency_cm-1": 630, "symmetry": "Ag", "relative_intensity": null, "raman_active": true, "kinetic_energy": "C 34%, N 32%, O 18%", "motion": "bends C₆H₈O₂N₂ groups"}, {"frequency_cm-1": 637, "symmetry": "Au", "relative_intensity": 0, "raman_active": false, "kinetic_energy": "N 77%, H 21%", "motion": "bends N₃ groups"}, {"frequency_cm-1": 651, "symmetry": "Ag", "relative_intensity": null, "raman_active": true, "kinetic_energy": "N 93%", "motion": "bends N₃ groups"}, {"frequency_cm-1": 705, "symmetry": "Ag", "relative_intensity": null, "raman_active": true, "kinetic_energy": "N 49%, C 33%, H 16%", "motion": "bends C₆H₈O₂N₂ groups"}, {"frequency_cm-1": 708, "symmetry": "Au", "relative_intensity": 7, "raman_active": false, "kinetic_energy": "H 67%, N 28%", "motion": "turns H₂O groups"}, {"frequency_cm-1": 717, "symmetry": "Ag", "relative_intensity": null, "raman_active": true, "kinetic_energy": "H 89%", "motion": "turns H₂O groups"}, {"frequency_cm-1": 722, "symmetry": "Au", "relative_intensity": 6, "raman_active": false, "kinetic_energy": "C 44%, O 23%, H 22%", "motion": "bends C₆H₈O₂N₂ groups"}, {"frequency_cm-1": 748, "symmetry": "Ag", "relative_intensity": null, "raman_active": true, "kinetic_energy": "H 76%", "motion": "turns H₂O groups"}, {"frequency_cm-1": 756, "symmetry": "Au", "relative_intensity": 8, "raman_active": false, "kinetic_energy": "H 87%", "motion": "turns H₂O groups"}, {"frequency_cm-1": 767, "symmetry": "Ag", "relative_intensity": null, "raman_active": true, "kinetic_energy": "H 96%", "motion": "turns H₂O groups"}, {"frequency_cm-1": 781, "symmetry": "Au", "relative_intensity": 2, "raman_active": false, "kinetic_energy": "H 93%", "motion": "turns H₂O groups"}, {"frequency_cm-1": 789, "symmetry": "Ag", "relative_intensity": null, "raman_active": true, "kinetic_energy": "C 64%, H 23%"}, {"frequency_cm-1": 870, "symmetry": "Ag", "relative_intensity": null, "raman_active": true, "kinetic_energy": "H 79%, C 20%", "motion": "bends C₆H₈O₂N₂ groups"}, {"frequency_cm-1": 883, "symmetry": "Au", "relative_intensity": 2, "raman_active": false, "kinetic_energy": "H 73%, C 20%", "motion": "bends C₆H₈O₂N₂ groups"}, {"frequency_cm-1": 885, "symmetry": "Au", "relative_intensity": 2, "raman_active": false, "kinetic_energy": "C 41%, H 29%, O 21%"}, {"frequency_cm-1": 1022, "symmetry": "Au", "relative_intensity": 4, "raman_active": false, "kinetic_energy": "H 60%, C 35%", "motion": "bends C₆H₈O₂N₂ groups"}, {"frequency_cm-1": 1035, "symmetry": "Ag", "relative_intensity": null, "raman_active": true, "kinetic_energy": "H 68%, C 30%", "motion": "bends C₆H₈O₂N₂ groups"}, {"frequency_cm-1": 1053, "symmetry": "Ag", "relative_intensity": null, "raman_active": true, "kinetic_energy": "H 65%, C 35%", "motion": "bends C₆H₈O₂N₂ groups"}, {"frequency_cm-1": 1057, "symmetry": "Au", "relative_intensity": 1, "raman_active": false, "kinetic_energy": "H 64%, C 36%", "motion": "bends C₆H₈O₂N₂ groups"}, {"frequency_cm-1": 1150, "symmetry": "Ag", "relative_intensity": null, "raman_active": true, "kinetic_energy": "C 56%, O 17%, N 17%"}, {"frequency_cm-1": 1194, "symmetry": "Au", "relative_intensity": 19, "raman_active": false, "kinetic_energy": "H 33%, N 31%, C 23%"}, {"frequency_cm-1": 1248, "symmetry": "Au", "relative_intensity": 0, "raman_active": false, "kinetic_energy": "C 43%, N 39%, H 17%", "motion": "stretches C–N antisymmetrically"}, {"frequency_cm-1": 1283, "symmetry": "Ag", "relative_intensity": null, "raman_active": true, "kinetic_energy": "H 72%", "motion": "bends C₆H₈O₂N₂ groups"}, {"frequency_cm-1": 1301, "symmetry": "Au", "relative_intensity": 3, "raman_active": false, "kinetic_energy": "C 59%, N 21%"}, {"frequency_cm-1": 1335, "symmetry": "Ag", "relative_intensity": null, "raman_active": true, "kinetic_energy": "N 45%, C 30%, O 16%", "motion": "stretches N–O"}, {"frequency_cm-1": 1373, "symmetry": "Ag", "relative_intensity": null, "raman_active": true, "kinetic_energy": "N 100%", "motion": "stretches N–N symmetrically"}, {"frequency_cm-1": 1374, "symmetry": "Au", "relative_intensity": 0, "raman_active": false, "kinetic_energy": "N 99%", "motion": "stretches N–N symmetrically"}, {"frequency_cm-1": 1381, "symmetry": "Au", "relative_intensity": 9, "raman_active": false, "kinetic_energy": "H 46%, C 31%, N 22%"}, {"frequency_cm-1": 1407, "symmetry": "Au", "relative_intensity": 2, "raman_active": false, "kinetic_energy": "H 62%, C 26%", "motion": "bends C₆H₈O₂N₂ groups"}, {"frequency_cm-1": 1407, "symmetry": "Ag", "relative_intensity": null, "raman_active": true, "kinetic_energy": "H 81%, C 18%", "motion": "bends C₆H₈O₂N₂ groups"}, {"frequency_cm-1": 1456, "symmetry": "Ag", "relative_intensity": null, "raman_active": true, "kinetic_energy": "H 94%", "motion": "bends C₆H₈O₂N₂ groups"}, {"frequency_cm-1": 1458, "symmetry": "Ag", "relative_intensity": null, "raman_active": true, "kinetic_energy": "H 87%", "motion": "bends C₆H₈O₂N₂ groups"}, {"frequency_cm-1": 1458, "symmetry": "Au", "relative_intensity": 1, "raman_active": false, "kinetic_energy": "H 96%", "motion": "bends C₆H₈O₂N₂ groups"}, {"frequency_cm-1": 1483, "symmetry": "Au", "relative_intensity": 9, "raman_active": false, "kinetic_energy": "H 79%", "motion": "bends C₆H₈O₂N₂ groups"}, {"frequency_cm-1": 1507, "symmetry": "Ag", "relative_intensity": null, "raman_active": true, "kinetic_energy": "C 48%, N 42%", "motion": "stretches C–N antisymmetrically"}, {"frequency_cm-1": 1563, "symmetry": "Au", "relative_intensity": 3, "raman_active": false, "kinetic_energy": "C 73%, H 20%", "motion": "stretches C–C antisymmetrically"}, {"frequency_cm-1": 1641, "symmetry": "Au", "relative_intensity": 8, "raman_active": false, "kinetic_energy": "H 93%", "motion": "bends H₂O groups"}, {"frequency_cm-1": 1664, "symmetry": "Ag", "relative_intensity": null, "raman_active": true, "kinetic_energy": "H 91%", "motion": "bends H₂O groups"}, {"frequency_cm-1": 1667, "symmetry": "Ag", "relative_intensity": null, "raman_active": true, "kinetic_energy": "C 81%"}, {"frequency_cm-1": 2134, "symmetry": "Ag", "relative_intensity": null, "raman_active": true, "kinetic_energy": "N 99%", "motion": "stretches N–N antisymmetrically"}, {"frequency_cm-1": 2149, "symmetry": "Au", "relative_intensity": 100, "raman_active": false, "kinetic_energy": "N 99%", "motion": "stretches N–N antisymmetrically"}, {"frequency_cm-1": 3015, "symmetry": "Au", "relative_intensity": 0, "raman_active": false, "kinetic_energy": "H 97%", "motion": "stretches C–H symmetrically"}, {"frequency_cm-1": 3017, "symmetry": "Ag", "relative_intensity": null, "raman_active": true, "kinetic_energy": "H 97%", "motion": "stretches C–H symmetrically"}, {"frequency_cm-1": 3085, "symmetry": "Ag", "relative_intensity": null, "raman_active": true, "kinetic_energy": "H 91%", "motion": "stretches C–H antisymmetrically"}, {"frequency_cm-1": 3085, "symmetry": "Au", "relative_intensity": 0, "raman_active": false, "kinetic_energy": "H 91%", "motion": "stretches C–H antisymmetrically"}, {"frequency_cm-1": 3126, "symmetry": "Ag", "relative_intensity": null, "raman_active": true, "kinetic_energy": "H 91%", "motion": "stretches C–H antisymmetrically"}, {"frequency_cm-1": 3127, "symmetry": "Au", "relative_intensity": 0, "raman_active": false, "kinetic_energy": "H 91%", "motion": "stretches C–H antisymmetrically"}, {"frequency_cm-1": 3191, "symmetry": "Ag", "relative_intensity": null, "raman_active": true, "kinetic_energy": "H 93%", "motion": "stretches O–H"}, {"frequency_cm-1": 3202, "symmetry": "Au", "relative_intensity": 64, "raman_active": false, "kinetic_energy": "H 94%", "motion": "stretches O–H"}, {"frequency_cm-1": 3229, "symmetry": "Ag", "relative_intensity": null, "raman_active": true, "kinetic_energy": "H 91%", "motion": "stretches C–H"}, {"frequency_cm-1": 3231, "symmetry": "Au", "relative_intensity": 20, "raman_active": false, "kinetic_energy": "H 92%", "motion": "stretches C–H"}, {"frequency_cm-1": 3280, "symmetry": "Ag", "relative_intensity": null, "raman_active": true, "kinetic_energy": "H 94%", "motion": "stretches O–H"}, {"frequency_cm-1": 3294, "symmetry": "Au", "relative_intensity": 83, "raman_active": false, "kinetic_energy": "H 93%", "motion": "stretches O–H"}]}, "structure": {"cell": {"a": 5.418, "b": 8.188, "c": 7.5, "alpha": 62.84, "beta": 88.95, "gamma": 87.11}, "sites": [["Mn", "1a", 0, 0, 0], ["C", "2i", 0.1612, 0.5067, 0.3516], ["C", "2i", 0.212, 0.3966, 0.5508], ["C", "2i", 0.3227, 0.5142, 0.1875], ["O", "2i", 0.1075, 0.2774, 0.8844], ["O", "2i", 0.2807, 0.9152, 0.2263], ["N", "2i", 0.0543, 0.388, 0.697], ["N", "2i", 0.1647, 0.7962, 0.6227], ["N", "2i", 0.2099, 0.8784, 0.7086], ["N", "2i", 0.2562, 0.9608, 0.7983], ["H", "2i", 0.3828, 0.6537, 0.0966], ["H", "2i", 0.2322, 0.8823, 0.3655], ["H", "2i", 0.2205, 0.4749, 0.0896], ["H", "2i", 0.3778, 0.3088, 0.602], ["H", "2i", 0.4413, -0.0262, 0.2049], ["H", "2i", 0.4841, 0.421, 0.2489]], "relaxed_in": "r²SCAN+rVV10", "starting_structure": "a measured one from the Crystallography Open Database"}, "ground_state": {"method": "r²SCAN+rVV10", "program": "dft", "energy_above_hull_meV_per_atom": 356, "magnetic_order": "antiferromagnetic"}, "notes_on_the_results": {"notes": ["The second strongest line, at 3294 cm⁻¹, is 83% as strong as the strongest, so a small error could make them change places.", "The Born charges, as means over directions and each element's atoms, are 2.57 for Mn, 0.03 for C, −1.43 for O, −0.10 for N and 0.31 for H. A line's dipole needn't follow from the mean Born charges, since their principal values run from 1.96 to 3.19 for Mn, from −0.68 to 1.05 for C, from −3.24 to −0.56 for O, from −2.95 to 4.32 for N and from 0.01 to 1.49 for H.", "The remaining notes are on the crystal's structure and ground state.", "The crystal's relaxation moved far from the starting structure.", "Its volume ends 5% smaller than in the measured structure from which it began. The calculation leaves out thermal and zero-point expansion."]}, "run_times": {"this_property": ["r²SCAN+rVV10 finite-difference Γ-point phonons with their ground state (62 atoms, 40 k-points, spin-polarised): 98 min on 16 vCPUs (AMD EPYC).", "r²SCAN+rVV10 single point with Berry-phase polarisation, 94 runs (62 atoms, 105 k-points, spin-polarised): 54 s to 2.5 min each on 16 vCPUs (AMD EPYC), summing to 2.8 h.", "HSE06 single point (62 atoms, 16 k-points, spin-polarised): 99 s on 16 vCPUs (AMD EPYC).", "HSE06 DFPT permittivity and Born charges with their ground state (62 atoms, 16 k-points, further k-points of its own for the field's response, spin-polarised): 17 min on 32 vCPUs (AMD EPYC).", "Together these used 81 vCPU-hours."]}}